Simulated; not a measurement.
{"formula": "Ag2ScInO4", "space_group": "P-3m1", "property": "electronic permittivity and Born charges", "method": {"name": "HSE06 perturbation theory, with the ions held, on the structure from r²SCAN", "program": "dft", "known_error": "In our tests of HSE06 on 19 crystals without moments, the electronic permittivity was typically 2% from the measured one, and at worst 35% too low."}, "notes": ["The indices and the reflectance, at normal incidence, hold well below the gap and above the vibrations, and the polarisability is by Clausius and Mossotti's relation. A single permittivity is a mean over directions, and the single index and the reflectance follow from the mean electronic permittivity. The principal indices are listed lowest first, and the birefringence is their spread.", "Tensors have x along a and y in the plane of a and b, and a Born tensor is that of the atom at its site's listed position, with a row for each direction of the field. An element's sites are numbered in the structure's order.", "The structure's stability wasn't tested in HSE06.", "The remaining notes are on the crystal's structure and ground state.", "r²SCAN puts Cu's and Ag's filled d levels too high, so such a compound's gap is typically 0.8 to 1.5 eV too narrow, and can close."], "caution": "Some of these results are doubtful; see the notes after them.", "values": {"electronic_permittivity": 4.7, "refractive_index": 2.17, "principal_refractive_indices": [2.122, 2.191, 2.191], "birefringence": 0.069, "reflectance_below_the_gap": 0.136, "electronic_polarisability_Å3_per_formula_unit": 15.0, "electronic_permittivity_tensor": [[4.8, 0, 0], [0, 4.8, 0], [0, 0, 4.5]], "born_charges_e": [{"site": "Ag", "mean": 0.99, "tensor": [[0.54, 0, 0], [0, 0.54, 0], [0, 0, 1.88]]}, {"site": "Sc", "mean": 3.83, "tensor": [[4.21, 0, 0], [0, 4.21, 0], [0, 0, 3.07]]}, {"site": "In", "mean": 3.25, "tensor": [[3.49, 0, 0], [0, 3.49, 0], [0, 0, 2.78]]}, {"site": "O1", "mean": -2.38, "tensor": [[-2.36, 0, 0], [0, -2.36, 0], [0, 0, -2.42]]}, {"site": "O2", "mean": -2.14, "tensor": [[-2.03, 0, 0], [0, -2.03, 0], [0, 0, -2.38]]}]}, "structure": {"cell": {"a": 3.243, "c": 12.524}, "sites": [["Ag", "2d", "1/3", "2/3", 0.246], ["Sc", "1a", 0, 0, 0], ["In", "1b", 0, 0, 0.5], ["O", "2d", "1/3", "2/3", 0.0805], ["O", "2d", "1/3", "2/3", 0.4126]], "relaxed_in": "r²SCAN", "starting_structure": "a calculated one from the Open Quantum Materials Database"}, "ground_state": {"method": "r²SCAN", "program": "dft", "energy_above_hull_meV_per_atom": 3, "magnetic_order": "none"}, "notes_on_the_results": {"notes": ["Where the gap without exact exchange is narrow or closed, as it is here, HSE06's electronic permittivity can be far off."]}, "run_times": {"this_property": ["HSE06 single point (8 atoms, 72 k-points): 9 s on 16 vCPUs (AMD EPYC).", "HSE06 DFPT permittivity and Born charges with their ground state (8 atoms, 72 k-points, further k-points of its own for the field's response): 47 s on 16 vCPUs (AMD EPYC).", "Together these used 15 vCPU-minutes."]}}